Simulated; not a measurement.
{"formula": "NdGaO3", "space_group": "Pnma", "property": "the optical frequencies, with the atoms that move in each", "method": {"name": "lattice dynamics at Γ, starting from the crystal as relaxed in r²SCANh", "program": "our DFT code", "run_in": "r²SCANh", "as_run": ["Our DFT code calculated the vibrations at Γ by perturbation theory in r²SCANh, for the relaxed crystal. The force constants come from a coarser k-mesh than usual, and are corrected by the change that r²SCAN shows between the two."], "in_general": "The harmonic frequencies at the zone centre of the primitive cell are calculated in the ground state's own method and magnetic order, for a metal or an insulator. They leave out the longitudinal shift, anharmonicity and the rest of the zone, so they can't show that a crystal is stable. Against 15 or more crystals' measurements, r²SCAN's and HSE06's highest frequency was typically 2 or 3% off, more if soft. Our DFT code gives the force constants, or VASP the forces on displaced atoms, from which our own scripts take them. The scripts impose the crystal's symmetry and the acoustic sum rule, and find the modes.", "caveats": ["Our PAW files hold the 4f electrons of Nd in the core, as those of a trivalent ion, so its 4f moments and levels are left out unless a method treats that shell by name."]}, "notes": ["Our DFT code calculated the vibrations at Γ by perturbation theory in r²SCANh, for the relaxed crystal. The force constants come from a coarser k-mesh than usual, and are corrected by the change that r²SCAN shows between the two."], "values": {"lowest_optical_vibration_at_Γ_in_cm⁻¹": 96, "highest_vibration_at_Γ_without_the_longitudinal_shift_in_cm⁻¹": 712}, "structure": {"cell": {"a": 5.5, "b": 7.699, "c": 5.421}, "sites": [["Nd", "4c", 0.0438, 0.25, 0.4895], ["Ga", "4a", 0, 0, 0], ["O", "4c", 0.4827, 0.25, 0.5792], ["O", "8d", 0.2121, 0.5425, 0.7129]], "relaxed_in": "r²SCANh", "starting_structure": "a measured one from the Crystallography Open Database"}, "notes_on_the_results": {"notes": ["Optical vibrations at Γ in cm⁻¹, each with the element that has the largest share of its kinetic energy: 96 (89% Nd), 99 (92% Nd), 113 (98% Nd), 121 (79% Nd), 122 (77% Nd), 149 (99% Nd), 151 (89% Nd), 158 (100% Nd), 169 (77% Ga), 172 (76% Ga), 175 (92% Nd), 180 (42% Nd), 182 (43% Ga), 182 (42% Ga), 199 (96% Ga), 205 (100% O), 232 (84% O), 234 (100% O), 244 (73% Ga), 259 (71% Ga), 275 (53% O), 277 (64% Ga), 286 (61% O), 290 (64% O), 299 (70% Ga), 299 (59% Ga), 303 (100% O), 303 (63% Ga), 310 (73% Ga), 324 (71% O), 344 (99% O), 347 (98% O), 352 (84% O), 360 (78% O), 361 (95% O), 367 (91% O), 377 (98% O), 386 (87% O), 407 (100% O), 409 (100% O), 413 (100% O), 440 (89% O), 461 (99% O), 466 (95% O), 471 (100% O), 482 (100% O), 533 (100% O), 544 (88% O), 556 (96% O), 563 (97% O), 577 (97% O), 585 (97% O), 591 (98% O), 609 (98% O), 637 (97% O), 684 (100% O), 712 (100% O). In a polar crystal these are the transverse frequencies.", "Each element's frequency in cm⁻¹, if one of its atoms moved in every primitive cell, all in step, with the other atoms held, as a root mean square over sites and directions: Nd 154, Ga 260 and O 442. The root mean square of all the frequencies at Γ, with the three acoustic ones as zero, is 368 cm⁻¹."]}, "run_times": {"this_calculation": ["Our DFT code, r²SCANh DFPT Γ-point phonons with their ground state (20 atoms, 3×3×3 k-mesh): 14 min on 16 vCPUs (AMD EPYC).", "Our DFT code, r²SCAN DFPT Γ-point phonons with their ground state, 2 runs (20 atoms): 84 s (3×3×3 k-mesh) and 1.7 min (36 k-points) on 16 vCPUs (AMD EPYC).", "Together these used 4.5 vCPU-hours."]}}